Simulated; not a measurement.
{"film": "amorphous In–Ga–Zn oxide (In:Ga:Zn = 1:2:1)", "defect": "one Cl in place of an O", "series": "Cl atoms in place of O in amorphous In–Ga–Zn oxide (In:Ga:Zn = 1:2:1), from site to site", "method": "Plane-wave PAW DFT in our DFT code, at the one k-point (¼, ¼, ¼) and at the film's own fixed lattice. r²SCAN found the structures, with the middle of a smooth cutoff at 330 eV in the searches and then at 540 eV. HSE06, DD-PBE0 and HISS are single points at those structures, at 510 eV. DD-PBE0 has 1/ε∞ = 0.287 of exact exchange, by the film's calculated ε∞, and HISS is a double range-separated hybrid. An even number of electrons was relaxed without spin, and then tested for a lower magnetic state in r²SCAN, but not in the hybrids. \"HSE06, relaxed\" is no single point, but has each structure converged again in HSE06. At each charge DFT relaxed starting structures about the site. Where a first round of those gave a form of the wanted sort, with an even number of electrons, a learned potential proposed more. The lowest form of that sort was taken, which needn't be the lowest in the cell. Where hops were searched, it then settled, step by step, into any lower minimum that it reaches with its charge kept, either over less than 0.2 eV or, if that minimum is no hop away, by a way no higher than its lowest hop. The film wasn't annealed about it. At +1 it's the ion Cl⁻ at the chosen O's site, or within 2.5 Å of it. At −1, r²SCAN searched for a form that traps two further electrons on metals, of which one lies within 4.2 Å of that site or of the ion. Where there is none, or the level (+1/−1) lies over the conduction edge, it's a shallow donor as far as this search shows, and any such trap is at most metastable. Its starts had the ion at or beside its site, so that form and level are for an ion that has had no time to diffuse away. Parting into a neutral vacancy and a distant ion is often lower, and is estimated apart, where both were calculated. That adds the vacancy's formation energy to that of the added ion that is its cell's lowest in r²SCAN, with no interaction or barrier. Charge 0 wasn't searched, since all three traps of one electron that we tested gave it to the band in a larger cell. A formation energy has the Fermi level at the same method's conduction edge, counts Cl from ½Cl₂ and O from ½O₂ at rest, and has Kumagai and Oba's correction for a charge's images. A level (q/q′) is the Fermi level at which those charges' lowest forms tie. Unless they say otherwise, levels are counted from the same method's conduction edge in the perfect cell, with its atoms at rest, so a positive one is in the band. The valence edge is that cell's highest filled level, and a level under it means that the holes would rather be in the band. Two charges' forms may lie at different places, and what is calculated from both then includes the energy of that move. The edges are from a 2×2×2 mesh through Γ. Electrons that spread over more than a quarter of the atoms are the band's, and give no value. Atoms' charges and spins, lengths and harmonic wavenumbers are r²SCAN's, the last with all but the defect's own atoms held. A free energy adds the ideal gases, those atoms' modes and an O₂'s spin states, less the chosen O's three modes for each O of the film that those atoms include or replace, and no other change in the film's vibrations or edges. To see whether the glass itself had relaxed, each of r²SCAN's forms was undone and relaxed, which can miss a gain. A form one hop away wasn't, and may include one. It's the end of a hop that was recorded, and others may end lower. In, Ga and Zn count as bonded to O, F or N within 2.65, 2.35 and 2.5 Å, and to Cl within 0.35 more. Two anions are bonded within 2.1 Å, or 2.3 with Cl. A metal's count of O leaves out an added O₂. Its bond to O is broken or made if it passes that length by 0.15 Å on both sides. Coordinates are in Å from the middle of the defect's anions, or from the O that has most of a lone hole, as are a form's distances to the chosen site and to other forms. The film's change leaves out any atom that is added or taken out, with its bonds.", "film's_making": "The film is modelled by 8 cubic, periodic and stoichiometric cells of 171 atoms, with no surface and no hydrogen of their own. A learned potential cooled each from a melt, at 10 K/ps from 1,900 to 700 K, at no pressure. r²SCAN relaxed the cells to zero pressure, though a cube keeps a shear stress of about 1 GPa, and aged them: it put a vacancy (neutral, and +2) or a proton at each O, or a hydride beside each metal atom, relaxed, undid that and relaxed again, and kept any form that was over 0.04 eV lower with no O–O or metal–metal bond. A wider search can still find lower ones. A sputtered or ALD film isn't made so, and its structure may differ.", "known_errors": "At 30 sites of ten such defects in three compositions, r²SCAN's search was repeated with up to twice the starts and other random shakes. Of their 55 forms, 51 kept their energy within 0.05 eV. The other four differed by 0.3 to 0.5 eV (20 to 35% of r²SCAN's mean gap), two each way, so a search can miss a lower form. The two that fell were among the five traps beside F or Cl, so the level (+1/−1) may well be too high, there by 0.15 eV. In cells four times as large, relaxed again in r²SCAN at the lower cutoff and with no new search, 55 formation energies moved by 0.13 eV, and 39 levels by 0.12 (root mean squares; both about 9% of that gap). Those of charged added O, of two holes and of two trapped electrons moved by up to 0.5. At the same structures, 16 r²SCAN levels differed in VASP by 0.04 eV, and 47 formation energies by 0.08 (root mean squares; 3 and 6% of that gap). At 15 sites this defect's formation energy at +1 was higher there, by 0.13 eV (9%) on average, for a reason that we haven't traced. From each method's conduction edge, 27 two-electron levels of added O, and of N, F or Cl in an O's place, lay on average 0.60 eV higher in r²SCAN than in the RPA with G₀W₀'s edge, and 0.42 higher in HSE06 (20 and 14% of G₀W₀'s gap). DD-PBE0's and HISS's differed from the RPA's by 2 and 4% of it (root mean squares).", "lab_check": "No energy or level of this defect in an amorphous film was compared with a measurement, so those and their trends with composition are unchecked. In crystals, the enthalpies of making ZnCl₂, GaCl₃ and InCl₃ from their metals' oxides and Cl₂, with O₂ given off, were compared with measured ones, at 298 K and with r²SCAN's harmonic modes. HSE06's were 0.06 eV off for each Cl (a root mean square; 25% of these small enthalpies), within our bar of 0.2 eV, r²SCAN's 28%, DD-PBE0's 24% and HISS's 9%. HSE06's changes between metals were off by 12% of the measured changes, within our bar of 50%. None has dispersion, which would lower these open crystals, so errors may cancel there. HSE06's gap of amorphous InGaZnO₄ is 21% under measured ones, and DD-PBE0's and HISS's are 8 to 9% over.", "cell": {"atoms": "In18 Ga36 Zn18 O99", "side_Å": 12.93, "film's_density_g/cm³": 5.66}, "site": "cell 8, site 113 (Ga2Zn), an O that was chosen at random, apart from its cell's others, though its defect then led to a lower form of the cell", "that_O_in_the_perfect_film": {"its_metals_(and_how_many_O_each_has)": "Ga at 1.83 Å (4 O), Zn at 1.90 Å (4 O), Ga at 1.97 Å (5 O)", "Bader_charge_e": -1.31, "electron's_potential_energy_over_the_mean_at_O_eV": 0.02, "atoms_within_3.5_Å_of_it_xyz": "O 0.00 0.00 0.00; Ga -0.30 1.11 -1.42; Zn -1.13 -1.53 0.14; Ga 0.53 0.16 1.89; O -1.12 -1.03 2.22; O 2.28 0.82 1.22; Ga 2.82 -0.52 0.06; O 0.76 2.61 -1.28; O -2.00 1.85 -1.27; O 2.42 -0.98 -1.63; O 0.08 1.89 2.51; O 2.20 -2.03 0.99; O -3.02 -0.83 0.36; O 0.03 0.52 -3.14"}, "cell's_gap_eV": {"r²SCAN": 1.65, "HSE06": 2.8, "DD-PBE0": 3.87, "HISS": 3.74, "HSE06, relaxed": 2.84}, "calculated_static_permittivity_in_the_correction": 12.2, "charges": [{"charge": "+1", "starting_structures": "24", "it_is": "a chloride ion", "its_anions": [{"atom": "Cl", "its_metals_(and_how_many_O_each_has)": "Zn at 2.22 Å (3 O), Ga at 2.25 Å (3 O), Ga at 2.69 Å (4 O)", "Bader_charge_e": -0.63}], "from_the_chosen_site_Å": 0.45, "film's_change": {"furthest_move": "Ga by 0.66 Å", "move_over_0.5_Å": "1 Ga", "bonds_made": "1 In–O"}, "atoms_within_3.5_Å_xyz": "Cl 0.00 0.00 0.00; Zn -1.38 -1.57 0.75; Ga -0.55 1.54 -1.54; Ga 0.57 0.27 2.61; O 2.44 -0.84 -1.21; O 2.18 0.83 1.70; Ga 2.81 -0.47 0.51; O -1.10 -0.83 2.64; O 0.64 2.80 -0.99; O 0.03 0.75 -3.04; O -2.21 2.02 -1.01; O 2.15 -1.96 1.45; O -3.13 -0.70 0.86; Zn 1.75 -0.03 -2.89", "its_own_atoms'_wavenumbers_cm⁻¹": [340, 244, 124], "formation_energy_eV": {"r²SCAN": 2.08, "HSE06": 2.36, "DD-PBE0": 2.75, "HISS": 2.67, "HSE06, relaxed": 2.38}, "of_which_the_images'_correction_in_r²SCAN_eV": 0.11, "to_add_for_a_free_energy_eV": {"against": "1 bar of Cl₂ and 0.2 bar of O₂", "100 °C": -0.04, "250 °C": -0.06}}, {"charge": "−1", "starting_structures": "39, of which 19 shared their charge with a band, or had no bond to hold it", "it_is": "a chloride ion, with two electrons trapped near it", "its_anions": [{"atom": "Cl", "its_metals_(and_how_many_O_each_has)": "Zn at 2.40 Å (4 O), Ga at 2.53 Å (4 O), In at 2.65 Å (5 O)", "Bader_charge_e": -0.69}], "trapped_electrons": {"of_the_highest_filled_level": "Zn with 2 O has 24% (and gains 0.48 e), Ga with 3 O has 24% (and gains 0.67 e)", "closest_of_those_metals": "Zn–Ga at 2.42 Å, against 3.17 in the perfect film"}, "from_the_chosen_site_Å": 2.15, "film's_change": {"furthest_move": "O by 1.04 Å", "move_over_0.5_Å": "2 O and 2 Zn", "bonds_broken": "2 Zn–O", "bonds_made": "1 Zn–O"}, "atoms_within_3.5_Å_xyz": "Cl 0.00 0.00 0.00; Zn -1.59 1.34 1.21; Ga 1.43 -1.57 1.38; In 0.78 2.27 -1.13; Ga 0.38 -0.90 -2.59; O 1.55 -0.02 2.38; O -2.71 -0.34 0.89; O -0.74 2.78 0.20; O 1.48 0.71 -2.37; O -0.17 -2.62 1.37; O -1.40 -0.12 -2.70; In -2.79 -0.62 -1.28; O 2.95 -1.10 0.29; Ga -2.03 -2.13 1.33; O -2.07 -2.54 -0.61; O 2.36 2.38 0.30; Ga 2.58 1.39 1.78; Zn -0.24 -3.02 -1.60", "its_own_atoms'_wavenumbers_cm⁻¹": [246, 237, 201], "trapped_electrons'_Kohn–Sham_level_from_the_conduction_edge_eV": {"r²SCAN": -0.58, "HSE06": -1.18, "DD-PBE0": -2.12, "HISS": -1.72, "HSE06, relaxed": -1.24}, "formation_energy_eV": {"r²SCAN": 3.23, "HSE06": 3.16, "DD-PBE0": 2.71, "HISS": 2.99, "HSE06, relaxed": 3.12}, "of_which_the_images'_correction_in_r²SCAN_eV": 0.13, "to_add_for_a_free_energy_eV": {"against": "1 bar of Cl₂ and 0.2 bar of O₂", "100 °C": -0.03}}], "between_the_charges'_forms_in_r²SCAN_Å": {"+1 and −1": 2.5}, "levels_from_the_conduction_edge_eV": {"(+1/−1)": {"r²SCAN": 0.57, "HSE06": 0.4, "DD-PBE0": -0.02, "HISS": 0.16, "HSE06, relaxed": 0.37}}, "stablest_of_these_charges_at_the_conduction_edge,_before_any_hop": {"r²SCAN": "+1", "HSE06": "+1", "DD-PBE0": "−1", "HISS": "+1", "HSE06, relaxed": "+1"}, "those_methods_agree_on_it": false, "notes": ["Adding this defect and undoing it lowered the cell by 0.67 eV in r²SCAN, so the search began again from the lower cell, in which the chosen O may have moved, and all values are counted from that.", "At charge −1 the ion lies 2.1 Å from its site, so that form may be better seen as an added ion near a neutral vacancy.", "In r²SCAN, HSE06, HISS and relaxed HSE06 it's a shallow donor here, unless the ion can leave its site behind, and this form at −1 is at most metastable."], "note_on_the_runs": "A run of rough relaxations has up to four, with the time of all and the steps of the longest.", "run_times": ["rough r²SCAN relaxations of a search, in our DFT code, 100 runs (171 atoms): 54 to 4,001 s each on 4 vCPUs (AMD EPYC, Intel Xeon).", "relaxations with a learned potential, and not DFT, 3 runs (171 atoms): 3 to 6 s each on one shared H100.", "r²SCAN relaxation and single point, in our DFT code, 9 runs (171 atoms): 171 to 601 s each on 8 vCPUs (AMD EPYC, Intel Xeon).", "single points in HSE06, DD-PBE0, HISS, with the search for lower states, in our DFT code, 5 runs (171 atoms): 43 to 50 s each on one H100.", "HSE06 relaxation and single point, in our DFT code, 5 runs (171 atoms): 21 to 31 s each on one H100.", "r²SCAN force constants by finite differences, in our DFT code, 6 runs (171 atoms): 207 to 1,237 s each on 8 vCPUs (AMD EPYC, Intel Xeon).", "the molecule Cl₂ in each method, with its modes, in our DFT code (2 atoms): 184 s on 8 vCPUs (Intel Xeon).", "the molecule O₂ in each method, in our DFT code (2 atoms): 88 s on one H200.", "rough r²SCAN relaxations of a search, in our DFT code (171 atoms): 32 s on 8 vCPUs (AMD EPYC).", "single points in r²SCAN, HSE06, DD-PBE0, HISS, with the search for lower states, in our DFT code (171 atoms): 131 s on one H100.", "single points in HSE06, with the search for lower states, in our DFT code (171 atoms): 44 s on one H100."]}